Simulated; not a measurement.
{"formula": "EuBiO2F", "space_group": "P2_1/m", "property": "orbital make-up of the electronic states", "method": {"name": "r²SCAN, with Löwdin's projections of the states", "program": "our DFT code", "known_error": "In our tests on 61 crystals, our DFT code and VASP agreed within 0.05 eV on a centre and 1 point on a share nine times in ten, but another choice of orbitals often changes a share by 10 to 60% of itself, and typically moves a centre by 0.1 eV, or by 0.3 for an early metal's d and 0.7 for a metal's p."}, "notes": ["Our DFT code projects the states on free atoms' orbitals, made orthogonal by Löwdin's method, and our own script averages over energy, so counts and shares are approximate.", "A shell's centre is the mean energy of the middle 80% of its filled states, over all its element's atoms, and its marks are the means around their 10% and 90% points. Its count includes its share of the bonds, so a formally empty shell has one too.", "What a shell has below the lowest energy that is counted, as in the 2s bands of N, O and F, is left out, so its count can be short.", "Energies are from the Fermi level, and states are counted down to −12 eV, or −17 for Bi 6s. A shell may have gaps between its marks, so its centre is a mean and needn't be a level. Weight in a distant band can pull a mark far out, and the centre too.", "Densities of states are of both spins, and are converged to about 5%, except beside narrow peaks and in dips. Those at the Fermi level are averaged over about 0.1 eV, so beside a steep edge they take in its tail.", "The rest of the states lies in shells that aren't named, such as most elements' outer s, or in no orbital, as between the atoms. Most metals' empty p shells aren't projected on, so their neighbours' counts and shares take in part of that weight.", "The d shell of Eu is wide enough to take in part of the neighbours' states, so its weight in the filled states and at the Fermi level can be too high.", "These states are calculated without spin–orbit coupling, which would split Bi 6p and Eu 4f.", "The remaining notes are on the crystal's structure and ground state.", "r²SCAN puts Eu's filled 4f levels too high, which narrows the gap of a compound of divalent Eu or closes it, and its volume can be 5% too small.", "Without a U, r²SCAN can turn an insulating oxide or halide with moments into a metal.", "r²SCAN can choose the wrong magnetic order in a metal."], "caution": "The crystal's structure or ground state is in some doubt; see the notes after the results.", "structure": {"cell": {"a": 6.603, "b": 3.95, "c": 8.384, "beta": 122.05}, "sites": [["Eu", "2e", 0.2109, 0.25, 0.4603], ["Bi", "2e", 0.204, 0.25, 0.9525], ["O", "2e", 0.0513, 0.25, 0.6574], ["O", "2e", 0.9775, 0.25, 0.1083], ["F", "2e", 0.5272, 0.25, 0.3889]], "relaxed_in": "r²SCAN", "starting_structure": "a calculated one from the Open Quantum Materials Database"}, "values": {"filled_shells": {"Eu 5d": {"electrons_per_atom": 0.8, "centre_eV": -5.65, "lower_mark_eV": -7.1, "upper_mark_eV": -3.6}, "Eu 4f": {"electrons_per_atom": 6.7, "centre_eV": -0.54, "lower_mark_eV": -0.8, "upper_mark_eV": -0.2}, "Bi 6s": {"electrons_per_atom": 1.7, "centre_eV": -11.01, "lower_mark_eV": -12.4, "upper_mark_eV": -4.2}, "Bi 6p": {"electrons_per_atom": 1.6, "centre_eV": -5.38, "lower_mark_eV": -7.1, "upper_mark_eV": -1.4}, "O 2p": {"electrons_per_atom": 4.8, "centre_eV": -4.77, "lower_mark_eV": -6.8, "upper_mark_eV": -3.6}, "F 2p": {"electrons_per_atom": 5.6, "centre_eV": -6.47, "lower_mark_eV": -7.0, "upper_mark_eV": -5.7}}, "states_at_the_fermi_level_per_eV_per_atom": 0.9, "mean_states_per_eV_per_atom_in_ranges_from_the_fermi_level": {"−1.5 to 0 eV": 0.93, "−0.3 to 0 eV": 0.61, "0 to 0.3 eV": 0.32, "0 to 1.5 eV": 0.27}, "shares_at_the_fermi_level_percent": {"Eu 4f": 86, "Bi 6p": 6, "O 2p": 4, "Eu 5d": 1, "Bi 6s": 1, "F 2p": 1, "the rest": 2}, "states_at_the_fermi_level_per_eV_per_atom_of_its_element": {"Eu 5d": 0.043, "Eu 4f": 3.9, "Bi 6s": 0.036, "Bi 6p": 0.27, "O 2p": 0.08, "F 2p": 0.03}}, "ground_state": {"method": "r²SCAN", "program": "our DFT code", "energy_above_hull_meV_per_atom": 95, "magnetic_order": "ferromagnetic", "kind_of_order_is_decided_in_this_method": false}, "notes_on_the_results": {"notes": ["Within 1.5 eV of the Fermi level the density of states, per eV and atom and averaged over about 0.1 eV, is highest (2.78) at −0.45 eV. It stays above half of that from −0.83 to −0.33 eV. Unaveraged, it is under 0.002, as in a gap or a very light band, from about −3.06 to −0.81 eV.", "The remaining notes are on the crystal's structure and ground state.", "The magnetic order is undecided, since the lowest states are too close to rank with confidence."]}, "run_times": {"this_property": ["Our DFT code, r²SCAN single point with density of states (10 atoms, 270 k-points, 1,870-point k-mesh for the density of states, spin-polarised): 2.4 min on 16 vCPUs (Intel Xeon)."]}}